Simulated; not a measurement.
{"formula": "Co8NiSi4B2", "space_group": "I-42m", "property": "orbital make-up of the electronic states", "method": {"name": "r²SCAN, with Löwdin's projections of the states", "program": "our DFT code", "known_error": "In our tests on 61 crystals, our DFT code and VASP agreed within 0.05 eV on a centre and 1 point on a share nine times in ten, but another choice of orbitals often changes a share by 10 to 60% of itself, and typically moves a centre by 0.1 eV, or by 0.3 for an early metal's d and 0.7 for a metal's p."}, "notes": ["Our DFT code projects the states on free atoms' orbitals, made orthogonal by Löwdin's method, and our own script averages over energy, so counts and shares are approximate.", "A shell's centre is the mean energy of the middle 80% of its filled states, over all its element's atoms, and its marks are the means around their 10% and 90% points. Its count includes its share of the bonds, so a formally empty shell has one too.", "Energies are from the Fermi level, and states are counted down to −12 eV, or −17 for Si 3p and B 2p. A shell may have gaps between its marks, so its centre is a mean and needn't be a level. Weight in a distant band can pull a mark far out, and the centre too.", "Densities of states are of both spins, and are converged to about 5%, except beside narrow peaks and in dips. Those at the Fermi level are averaged over about 0.1 eV, so beside a steep edge they take in its tail.", "The rest of the states lies in shells that aren't named, such as most elements' outer s, or in no orbital, as between the atoms. Most metals' empty p shells aren't projected on, so their neighbours' counts and shares take in part of that weight.", "The remaining notes are on the crystal's structure and ground state.", "r²SCAN puts the magnetic metals Cr, Fe and Co too low in energy beside many of their compounds, so one that has been made can seem unstable, most of all where that element is among its competing phases.", "r²SCAN can give a metal moments that are too large, or that the real one lacks, and can choose the wrong order."], "values": {"filled_shells": {"Co 3d": {"electrons_per_atom": 7.9, "centre_eV": -2.53, "lower_mark_eV": -5.1, "upper_mark_eV": -0.8}, "Ni 3d": {"electrons_per_atom": 8.9, "centre_eV": -2.82, "lower_mark_eV": -4.5, "upper_mark_eV": -1.5}, "Si 3p": {"electrons_per_atom": 3.0, "centre_eV": -4.82, "lower_mark_eV": -8.1, "upper_mark_eV": -1.9}, "B 2p": {"electrons_per_atom": 2.7, "centre_eV": -5.43, "lower_mark_eV": -9.6, "upper_mark_eV": -2.2}}, "states_at_the_fermi_level_per_eV_per_atom": 0.28, "mean_states_per_eV_per_atom_in_ranges_from_the_fermi_level": {"−1.5 to 0 eV": 0.92, "−0.3 to 0 eV": 0.26, "0 to 0.3 eV": 0.38, "0 to 1.5 eV": 0.48}, "shares_at_the_fermi_level_percent": {"Co 3d": 69, "Si 3p": 15, "B 2p": 4, "Ni 3d": 3, "the rest": 8}, "states_at_the_fermi_level_per_eV_per_atom_of_its_element": {"Co 3d": 0.36, "Ni 3d": 0.14, "Si 3p": 0.16, "B 2p": 0.089}}, "structure": {"cell": {"a": 8.487, "c": 4.173}, "sites": [["Co", "16j", 0.0767, 0.294, 0.2438], ["Ni", "2a", 0, 0, 0], ["Si", "8i", 0.1575, 0.1575, 0.705], ["B", "4c", 0, 0.5, 0]], "relaxed_in": "r²SCAN", "starting_structure": "a calculated one, made by putting other elements into a structure from the Materials Project or the Crystallography Open Database and relaxing it with the learned potential PET-OMat"}, "ground_state": {"method": "r²SCAN", "program": "our DFT code", "energy_above_hull_meV_per_atom": 2, "magnetic_order": "ferromagnetic"}, "notes_on_the_results": {"notes": ["Within 1.5 eV of the Fermi level the density of states, per eV and atom and averaged over about 0.1 eV, is highest (1.44) at −1.40 eV. Within 1.5 eV of the Fermi level it is lowest (0.25) at −0.20 eV."]}, "run_times": {"this_property": ["Our DFT code, r²SCAN single point with density of states (15 atoms, 10×10×10 k-mesh, 18×18×18 k-mesh for the density of states, spin-polarised): 4.1 min on 16 vCPUs (AMD EPYC)."]}}